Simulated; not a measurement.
{"formula": "KFeInH6", "space_group": "P312", "property": "electric field gradients and quadrupole couplings", "method": {"name": "r²SCAN", "program": "dft", "known_error": "In our tests on 74 crystals, 83 quadrupole couplings of various elements lay typically 10% from the measured ones, and within 25% four times in five, though small ones can be far off."}, "notes": ["The gradients are for atoms at rest. Vzz is the tensor's principal value of largest size. A coupling is the size of eQVzz/h, for the isotope's tabulated quadrupole moment Q (Stone, IAEA, INDC(NDS)-0833, 2021).", "Spin–orbit coupling is left out, which can move the gradients at and beside In. In our tests it moved some heavy elements' by next to nothing, and Bi's in Bi₂Se₃ by over half.", "Our tests had no ²H.", "The remaining notes are on the crystal's structure and ground state.", "The gap in r²SCAN is typically 20 to 30% too narrow, by our tests.", "r²SCAN puts the magnetic metals Cr, Fe and Co too low in energy beside many of their compounds, so this crystal's energy above the hull may be too high."], "values": {"sites": {"K": {"Vzz_1e21_V_per_m2": -2.76, "asymmetry": 0.0, "isotope": "39K", "quadrupole_coupling_size_MHz": 4.02, "highest_NQR_line_MHz": 2.01}, "Fe": {"Vzz_1e21_V_per_m2": 0.77, "asymmetry": 0.0}, "In": {"Vzz_1e21_V_per_m2": 25.8, "asymmetry": 0.0, "Vzz_axis": "along c", "isotope": "115In", "quadrupole_coupling_size_MHz": 481, "highest_NQR_line_MHz": 80.2}, "H": {"Vzz_1e21_V_per_m2": 1.06, "asymmetry": 0.39, "isotope": "2H", "quadrupole_coupling_size_MHz": 0.073, "highest_NQR_line_MHz": 0.062}}}, "structure": {"cell": {"a": 4.558, "c": 5.898}, "sites": [["K", "1a", 0, 0, 0], ["Fe", "1d", "1/3", "2/3", 0.5], ["In", "1f", "2/3", "1/3", 0.5], ["H", "6l", 0.0866, 0.3883, 0.3292]], "relaxed_in": "r²SCAN", "starting_structure": "a guess, made by putting other elements into a known structure and scaling its cell"}, "ground_state": {"method": "r²SCAN", "program": "dft", "energy_above_hull_meV_per_atom": 30, "magnetic_order": "none"}, "notes_on_the_results": {"notes": ["By Löwdin's projections, In's p orbital along the axis of Vzz holds 0.46 electrons, and the two across it 0.65 each on average. These counts move charge from anions to cations, so they compare only between sites with like neighbours, and to about 0.03 electron. In our tests an imbalance of under 0.2 electron followed the gradient poorly."]}, "run_times": {"this_property": ["r²SCAN single point with electric field gradients (9 atoms, 448 k-points): 13 s on 4 vCPUs (Intel Xeon).", "r²SCAN single point (9 atoms, 448 k-points): 25 s on 4 vCPUs (Intel Xeon).", "Together these used 2.5 vCPU-minutes."]}}